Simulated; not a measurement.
{"formula": "Sr2GeO4", "space_group": "Pna2_1", "property": "point defect", "of": {"defect": "F on O's site", "site": ["O", "4a", 0.1364, 0.3313, 0.6134]}, "method": {"name": "HSE06 supercell at one k-point, with the atoms held where r²SCAN left them after a search in PBEsol, and corrected for its size", "program": "VASP 6.6.1, with our DFT code for the band gap and the permittivities, and pydefect 0.10.1 for the correction", "known_error": "Twenty donors' levels were 0.13 eV from measured ones on average, but the eight deeper than 0.1 eV were 0.3 off and the worst 1.2."}, "notes": ["The remaining notes are on the crystal's structure and ground state.", "The gap in r²SCAN is typically 20 to 30% too narrow, by our tests."], "caution": "Some of these results are doubtful; see the notes after them.", "values": {"host_band_gap_eV": 5.47, "stable_charges": [1, -1], "transition_levels": [{"charges": "+1/-1", "above_valence_band_eV": 3.95, "below_conduction_band_eV": 1.53}]}, "structure": {"cell": {"a": 14.306, "b": 5.877, "c": 9.936}, "sites": [["Sr", "4a", 0.0442, 0.2237, 0], ["Sr", "4a", 0.1209, 0.203, 0.3672], ["Sr", "4a", 0.1286, 0.728, 0.7721], ["Sr", "4a", 0.2035, 0.7088, 0.142], ["Ge", "4a", 0.0207, 0.2723, 0.6536], ["Ge", "4a", 0.2355, 0.7188, 0.486], ["O", "4a", 0.005, 0.0458, 0.7651], ["O", "4a", 0.0301, 0.4782, 0.2221], ["O", "4a", 0.0433, 0.7865, 0.0051], ["O", "4a", 0.1232, 0.82, 0.5186], ["O", "4a", 0.1364, 0.3313, 0.6134], ["O", "4a", 0.2025, 0.1444, 0.135], ["O", "4a", 0.2038, 0.4652, 0.9305], ["O", "4a", 0.2478, 0.5074, 0.3624]], "relaxed_in": "r²SCAN", "starting_structure": "a calculated one from the Materials Project"}, "ground_state": {"method": "r²SCAN", "program": "our DFT code", "energy_above_hull_meV_per_atom": 0, "magnetic_order": "none"}, "notes_on_the_results": {"notes": ["Charges from +1 to −1 were calculated, in a supercell of 112 atoms whose images lie 11.5 Å apart. There, at one mean-value k-point, away from Γ, VASP relaxed eleven defect structures with PBEsol, and then, with r²SCAN, the best at each charge that the defect held. A relaxation stops, often at its first step in the second functional, once it is predicted to gain under 4 meV more in the first or 8 meV in the second, and that gain is counted. One that runs out of steps may have up to 50 meV left. The size correction (after Kumagai and Oba) uses a static permittivity of 12.1 to 13.5 by axis. Of three sites it is on the one that is lowest at a charge of +1, by 0.17 and 0.39 eV in PBEsol. Its other charges were started only there, and on another site its levels may differ. Of the eight sites that O has, only three were calculated.", "VASP then ran HSE06 on three of the defect's structures and on the perfect cell, with the atoms held. Those are the states that were stable in r²SCAN or might become so, and the hybrid hasn't tested any other charge. The valence-band top is the perfect cell's highest level, moved by r²SCAN's step from its k-point to the true top, and the gap of 5.5 eV is HSE06's by our DFT code.", "As the Fermi level rises through the gap, the defect's charge goes from +1 to −1. (+1/−1) lies 3.95 eV above the valence-band top and 1.53 eV below the conduction-band bottom. It takes more than one electron at once (negative U), and there the charge 0 lies 0.64 eV higher.", "Counting from the valence-band top, the study from r²SCAN's energies, in the same gap, has (+1/−1) at 3.83 eV.", "At a charge of +1, it has 1 Ge at 1.85 Å and 2 Sr at 2.54 to 2.64 Å, where O had 1 Ge at 1.74 Å and 2 Sr at 2.42 to 2.57 Å. At a charge of −1, it has 2 Ge at 2.24 to 2.62 Å, 4 Sr at 2.41 to 3.00 Å and 3 O at 2.50 to 2.71 Å, where O had 1 Ge at 1.74 Å and 2 Sr at 2.42 to 2.57 Å, and lies 2.1 Å off the site, and one O atom has moved 1.4 Å away from the defect's site.", "At a charge of −1 it has moved so far that it is really an interstitial beside a vacancy. Only the nearest neighbours are listed, so longer bonds may be left out.", "HSE06 often makes so wide a gap too narrow, by a few tenths of an eV or, in the widest, by over 2 eV, so levels may lie further from one edge or both than is given, and one just inside the true gap may be missed."]}, "run_times": {"this_property": ["Our DFT code, r²SCAN single point (56 atoms, 12 k-points): 36 s on 4 vCPUs (AMD EPYC).", "Our DFT code, HSE06 single point (56 atoms, 8 k-points): 2.8 min on 32 vCPUs (AMD EPYC).", "Our DFT code, r²SCAN single point with band energies (56 atoms, 30 k-points, bands at 4 k-points): 22 s on 16 vCPUs (AMD EPYC).", "Our DFT code, r²SCAN DFPT Γ-point phonons, permittivity and Born charges with their ground state (56 atoms, 12 k-points, further k-points of its own for the field's response): 6.8 min on 16 vCPUs (AMD EPYC).", "pydefect, finite-size charge corrections, 12 runs: 2 s each on 4 vCPUs, summing to 24 s.", "Its runs, timed or not, include those on the perfect crystal, and the semilocal search for the defect's structures."]}}